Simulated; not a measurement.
{"material": "amorphous Ni₅₂Si₂₉Nb₁₉", "nominal_atomic_percent": {"Nb": 19.0, "Ni": 52.0, "Si": 29.0}, "how_its_cells_were_made": "The learned potential PET-MAD-S 1.6 cooled 6 melts of about 100 atoms (starting temperature 1900 to 2300 K) at 21 to 26 K/ps, with its pressure corrected to DFT's, to 45% of their starting temperature, and then to 300 K in a few ps. VASP, in r²SCAN at one k-point, without spin, then relaxed each glass's atoms and volume at 0 K. So fast a quench leaves more disorder than a real glass has, and the composition may really crystallise or unmix.", "cell": "Number 2 of 6. One cell's values scatter about the glass's.", "atoms_in_the_cell": {"Nb": 20, "Ni": 54, "Si": 30}, "structure": {"method": "A learned potential's quench, relaxed in r²SCAN by VASP.", "cubic_cell_side_angstrom": 10.879, "positions_angstrom": {"Nb": [[9.82, 5.7, 5.14], [3.59, 10.7, 1.63], [10.75, 8.77, 8.31], [7.14, 9.89, 4.51], [0.85, 3.78, 6.6], [1.76, 0.13, 10.34], [8.56, 4.34, 7.2], [5.39, 0.53, 6.09], [3.26, 7.85, 2.9], [0.86, 1.48, 4.87], [1.0, 0.74, 7.69], [7.97, 2.26, 1.23], [4.44, 5.86, 4.81], [7.0, 7.1, 5.86], [0.28, 3.49, 9.34], [9.66, 8.06, 1.52], [2.61, 8.99, 7.98], [10.14, 10.08, 3.52], [5.92, 1.19, 3.22], [3.28, 5.7, 0.43]], "Ni": [[9.24, 8.8, 6.02], [9.3, 10.77, 8.2], [10.81, 6.06, 10.65], [4.89, 8.04, 0.91], [1.88, 9.94, 3.95], [10.23, 2.08, 2.71], [2.26, 2.63, 2.38], [2.62, 2.6, 8.52], [5.1, 3.1, 5.22], [2.64, 5.18, 2.85], [7.85, 5.13, 1.03], [8.0, 10.66, 2.0], [0.01, 5.76, 8.08], [1.2, 9.29, 1.8], [3.44, 1.36, 4.13], [6.2, 2.25, 10.09], [2.54, 6.23, 6.95], [2.92, 10.52, 5.97], [7.47, 1.64, 7.82], [0.55, 7.45, 6.26], [5.81, 4.86, 6.91], [0.55, 4.03, 3.77], [5.09, 5.79, 2.22], [3.91, 7.21, 9.37], [7.92, 0.5, 10.22], [0.48, 8.53, 10.61], [2.48, 3.26, 10.87], [7.7, 6.03, 3.36], [2.32, 4.91, 8.99], [4.56, 9.87, 10.09], [4.81, 8.6, 5.56], [7.33, 2.23, 5.47], [9.8, 3.92, 0.68], [8.3, 7.21, 10.43], [3.67, 0.39, 8.17], [10.22, 5.82, 2.4], [7.97, 8.65, 8.43], [7.06, 9.24, 0.28], [0.49, 2.09, 0.64], [2.72, 3.71, 4.9], [4.7, 2.34, 1.25], [0.45, 7.73, 3.76], [10.19, 10.77, 0.95], [5.11, 2.53, 7.74], [4.45, 3.98, 9.71], [8.57, 2.88, 9.6], [5.8, 6.02, 10.58], [9.6, 2.99, 5.03], [5.4, 9.23, 7.81], [9.39, 0.42, 5.8], [1.34, 6.9, 1.55], [6.54, 3.73, 2.95], [5.9, 7.71, 3.52], [7.08, 6.29, 8.44]], "Si": [[2.76, 8.51, 0.19], [0.99, 4.42, 1.36], [5.9, 0.37, 8.78], [4.23, 3.57, 3.14], [5.91, 9.54, 2.27], [6.95, 7.17, 1.47], [4.29, 10.13, 4.05], [3.64, 4.25, 7.12], [0.55, 9.77, 5.89], [5.99, 0.44, 0.62], [8.99, 4.06, 3.01], [9.09, 6.92, 7.45], [1.18, 0.63, 2.28], [10.14, 1.13, 9.87], [7.13, 4.52, 5.03], [8.48, 1.26, 3.81], [5.89, 4.09, 0.71], [6.59, 4.11, 8.91], [9.16, 9.49, 10.24], [7.51, 10.24, 6.97], [8.95, 5.17, 9.71], [6.06, 8.01, 9.58], [2.6, 8.09, 5.42], [3.95, 1.57, 10.11], [1.61, 5.86, 4.78], [1.55, 6.95, 9.27], [8.79, 7.88, 3.97], [4.78, 6.97, 7.28], [9.74, 2.11, 7.33], [3.08, 1.94, 6.37]]}}, "density": {"method": "The volume that VASP's r²SCAN gave after the learned potential's quench.", "known_error": "Against 31 measured amorphous metals it was 3% high on average, and its root-mean-square error in a change was 9%.", "g_per_cm3": 7.57}, "resistivity": {"method": "Calculated by the Kubo–Greenwood formula, in r²SCAN without spin, by our plane-wave PAW DFT code, at 500 eV on a shifted 3×3×3 mesh. The formula's delta function is broadened to a half-width of 0.1 eV at 1/e of its height. The conductivity is averaged over the axes. The structure is VASP's relaxed one, with no thermal motion, so the temperature enters only by the Fermi function. Spin–orbit coupling, localisation beyond the cell, and a real sample's impurities, voids and surfaces are left out.", "known_error": "It narrowly missed our bar on 93 measured amorphous metals with under 40% of Mn, Fe and Co. It was about 10% low on average, and the root-mean-square error of the logarithm was 26% (32% among films), against 53% for one constant. By a split made afterwards, the 71 that are based on transition metals give 21% against 28%, with 83% of clearly different pairs in the right order, where our bar is 85%. All ten that measure over 300 µΩ cm came out at 0.4 to 0.7 of that. Only one of the 93 held nitrogen, and none was a boride or phosphide of an early transition metal.", "cautions": ["Some of these results are doubtful; see the notes after them."], "at_300_k_microohm_cm": 188.0, "at_other_broadenings_microohm_cm": {"0.05 eV": 200.0, "0.2 eV": 179.0, "0.4 eV": 173.0}, "notes_on_the_results": {"cautions": ["In this cell, the program found no broadening at which the conductivity is level at 300 K.", "Among the checked alloys that were calculated at 100 to 200 µΩ cm, one constant did as well as this method (22%), so a small difference from another such alloy may not be real."]}}, "density_of_states": {"method": "Our sums over the same levels, in r²SCAN without spin, by our plane-wave PAW DFT code, each broadened by exp(−x²/s²) with s = 0.15 eV, and counting both spins.", "known_error": "It wasn't checked against measurements. A measured Sommerfeld coefficient is larger than the bare one, by the electrons' coupling to vibrations and spins.", "at_the_fermi_level_per_ev_and_atom": 0.59}, "run_times": ["r²SCAN ground state and Kubo–Greenwood sums in our DFT code (104 atoms): 185 s on 16 vCPUs (AMD EPYC)."]}